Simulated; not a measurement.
{"film": "TiSi2", "face": "C49-TiSi₂(021)", "precursor": "TiCpCl3", "co_reactants": ["SiH4"], "abbreviations": {"CpH": "cyclopentadiene, C5H6", "Cp": "cyclopentadienyl, C5H5"}, "about": "A calculated cycle of thermal atomic layer deposition (ALD), in growth on one face of the film itself, so it says nothing of nucleation on another material. Its values are calculated, and use a measurement only where they say so. The precursor and the process may never have been tried, and volatility wasn't calculated. * marks an adsorbed species, (g) a gas and (s) a solid. Formulas show which atoms are joined, and no multiple bonds.", "caveat": "In rev-vdW-DF2's tests of this slab with Cl, CO and an adatom, a finer k-mesh than the energies' moved an energy of adsorption by up to 0.010 eV (0.7%), a wider cell (where the site was the same) by 0.01 eV (0.8%), and more held layers by 0.04 eV (3.3%), where the percentages are of those energies' mean size. By rev-vdW-DF2's static energies this ending would take up more Si even at the film's Si-poor limit, so a lone fragment here binds to a face that would probably be partly covered. The solid TiSi2 of a cycle's reactions is the usual form, against which this one's static energy is -0.015 eV an atom in rev-vdW-DF2. The film is taken to be this form of the crystal, though it may grow in another, or be amorphous.", "series": ["Thermal ALD on C49-TiSi₂(021) with SiH4, in which the metal's precursor changes", "Thermal ALD on C49-TiSi₂(021) from TiCpCl3, in which the co-reactant changes", "Thermal ALD from TiCpCl3 and SiH4, in which the film or its face changes"], "conditions": "TiCpCl3 at 10 Pa for 2 s, then SiH4 at 100 Pa for 10 s, each followed by 5 s in vacuum.", "method": {"slab": "The slab was cut from the crystal at rev-vdW-DF2's lattice (a = 3.537, b = 13.585, c = 3.572 Å), and is 8.6 Å thick, with its lowest 56% of atoms held and Si outermost. In rev-vdW-DF2 it had the lowest surface energy, by only 0.1%, of 34 endings of 9 low-index faces that aren't polar, each in its smallest cell, at chemical potentials midway between those of the film's equilibria with its two neighbouring solids.", "dft": "Plane-wave PAW DFT in our DFT code. Each adsorbed fragment and each step was calculated alone on a slab about 11 to 14 Å wide. Learned potentials proposed poses and paths, and rev-vdW-DF2 gave the structures and the adsorbates' harmonic vibrations. r²SCAN+rVV10, optB88-vdW and RPBE are single points on those. optB88-vdW is close kin to rev-vdW-DF2, so their agreement shows little. RPBE has no dispersion, and can leave a molecule unbound on those structures, which acts as a false barrier to its landing, so its kinetics means little for bulky precursors.", "network": "The steps were listed by rule: the loss of each ligand, the scissions of small fragments, chosen transfers of H and of ligands, and the ways to volatile products. A step outside that list may be faster. A metal complex or silane that any of our cycles doses is taken only in the pose in which it lands, even where a step makes it on the face. Some have a form that is lower by 0.2 to about 2 eV, so such a step can be far too slow. A larger ligand breaks down only by the one or two routes that a rough search with the learned potential PET-MAD found easiest, and takes H in one order. That choice matters: for one Ru precursor, adding other cycles' carbon fragments cut the growth 7 to 600 times, and the precursor's own deposition thousands of times.", "rates": "Harmonic transition-state theory, on the adsorbates' own modes less a saddle's lowest, with those under 50 cm⁻¹ raised to that, and ideal gases with their full entropy. There's no tunnelling, and equivalent paths count once. Diffusion and a molecule's landing in its adsorbed state are assumed to have no barrier. An atom joins or leaves a solid, with no barrier, as a bare adatom. On a flat face a lone one usually lies well above the solid, so the last ligand may leave more easily at a real step or island. A metal atom can also do so with one of the face's O, as at a kink, and in a further run with one halogen. Either can give etching, which may or may not be real. Where DFT's layers of a compound film's own elements, or of Al or Zn, gather into islands, atoms also pass straight between those and the solids, which can speed etching as well as growth, though a step's values are a lone adatom's. Other atoms first have to leave theirs.", "simulation": "Our own mean-field rate equations, with 15 sites a nm² and nothing fitted to measurements, ran from the clean face for up to 100 cycles. Residues can go on building up for thousands, so even a growth that isn't marked as still changing may later fall, or stop. By-products never return, one with a metal, Si or B but no C or H leaves no faster than its vapour pressure in that functional allows (where it isn't also a reactant, and the calculated solids and 100 Pa of O2 can make it up; RPBE's is often many powers of ten above the others', and can give false etching), and the face keeps its structure. In a cycle, residues stay on top and block the face, and a solid that their chemical potentials favour is only noted. The precursor was also run by itself, on the steps that all its cycles on this face share, and once more with its metal's carbides, nitrides, oxides and phosphides free to grow and one atomic layer of the film within reach. Any carbon of its own can also become graphite, with no barrier, in a third such run, and in no other. In those three its own O, and its N except on a nitride, are crowded as its other fragments are. No other solid has a surface of its own, so the model can miss the growth of an oxide that ends a real window. The cycles ended sooner only where they repeated exactly, or were very slow to integrate. Any others are marked as still changing if their deposit varied by over 5% plus 0.005 atoms a nm² in the last 30, unless they swing. A swing's mean can depend on the time steps. The metal and each calculated compound of the film's two elements can grow, with no barrier to nucleation or to mixing, though a bare metal atom reaches a compound only through its pure solid, and one atomic layer of the earlier film can react in each cycle, or in the whole of a reactant's run by itself. Many windows rest on that depth. Si or B that nothing takes up stays adsorbed, so its dose limits itself by assumption. Bare foreign adatoms that are under 1e-20 a site name no solid, unless the face also holds islands of them, or bare carbon chains.", "crowding": "A fragment's binding weakens as in DFT's layers of it, or of one with the same two or more atoms other than H, and steeply beyond the densest, which a small cell can make too sharp for a large ligand. Any other, and NH3, is raised by the layer's spreading pressure times its van der Waals footprint, and if it's volatile by at most its binding. Any attraction in DFT's layers is left out, unless single atoms gather into islands. A gas with a calculated vapour pressure counts as volatile above 1e-4 Pa, a sharp switch that can itself start or stop the growth. Only this cycle's own layers lend their curves, so another cycle on this face may crowd the same fragment differently. A molecule that may lie on top of the layer takes almost no room, so one that evaporates slowly can pile up past a layer. A metal complex's saddle is raised as its reactants are, and any other by the mean of its two sides. There are no hydrogen bonds between unlike species, so NH3 and H2O are hindered too much. In 5678 of our rev-vdW-DF2 calculations of a fragment or a saddle in a layer of another, made after this rule was chosen, the mean rise was 0.52 eV, and 0.80 eV by this rule, whose mean error was 0.50 eV (77% of the rises' mean size). 40% of those layers were of O, CO, Cl or F, and 75% on pure metals. A full layer can jam, since a step's products need their whole size in it, which can give a false lack of growth. Growth can be very sensitive to those sizes: making one residue 7% smaller cut one cycle's a hundredfold, and giving fragments that differ only in H their own sizes, in place of one, moved some onsets by over 200 K, in several functionals alike. The model also assumes that H crowds only H, that bare metal atoms crowd only each other, that a co-reactant's own O, N, halogen, Si, B, Al or Zn species crowd only each other (but for O beside a halide or oxide precursor), and that all the rest crowd each other. In DFT's layers those groups do crowd each other. The assumption stands in for a real layer's defects and for reactions on top of it, so the groups' amounts can add up to more than a real face holds. One further run has a single group. Where a layer was calculated in two cells, and its lone fragment binds more strongly in the wider one than in the narrower, that gain is left out, as is any smaller repulsion."}, "checks_against_measurements": ["This model missed our pass mark against published processes (70% of each outcome right, and temperatures within 50 K, better than guessing their median and 75% in order). So did an earlier version, whose cases guided its changes. It ran at its own doses, on flat faces, and is fitted to no case, but wasn't built blind to any. Growth counted, self-limited or not, at any temperature that the paper tried, unless one foreign solid stayed favoured. The figures are rev-vdW-DF2's. Its new cases are too few for a pass. Of 6 processes that grew the metal, it grew it in 3, but all of those are just old cases with one more dose. In 6 that grew an oxide or a nitride, it grew no metal, but nothing else either. For 7 precursors, its temperatures of decomposition were a mean 219 K from the published ones (42% of the absolute temperature; +162 K with its sign), or 120 K (23%; +40 K) if their carbon can become graphite, against 85 K for guessing their median. Many of the published ones are only upper bounds, and one is disputed. On the old cases, which are no test of the changes, it grew the metal in 19 of the 24 that did (RPBE in 4, and rev-vdW-DF2 in 2 if every adsorbate crowds every other), and wrongly in 3 of the 11 that didn't. It was off by 78 K (16%; +58 K) in 18 lowest reported temperatures of growth, against 47 K for guessing, and by 267 K (50%; +255 K) in 8 of decomposition, or 126 K (24%; +37 K) with graphite, against 86 K. Temperatures outside 50 to 650 °C count as those ends, and without graphite 9 of the 15 precursors didn't decompose below 650 °C. Most of the processes that grew the metal burn the ligands of Ru, Rh or Ir, and none confirms the model's growth from a chloride, or of a silicide or an aluminide.", "The model also missed our pass mark on published processes for Co, Cu, Ni, Pt, W and four nitrides, with no silicide or aluminide among them. They were listed beforehand, but the model was then changed after runs on closely related cycles, and a few weren't calculated. In rev-vdW-DF2 it grew the metal in 13 of 15 that did (7 if every adsorbate crowds every other, and 4 in RPBE), though two of those were only a Cu precursor's own decomposition. The count stayed at 13 until more of nitrogen's steps were added, which made it 14, but that came after these results had been seen, so the gain is no test. It grew the metal in just 2 of 12 more that had been set aside as poorer tests. It grew a conducting nitride in 2 of 10 that did, and only from 450 °C. Of 28 that gave an oxide, another nitride or nothing, it wrongly grew the conductor in 11 (4 with that crowding), and nothing in 14. With O₂ or O₃ as the only co-reactant, all 12 processes of Co, Cu, Ni and W really gave oxides, but it gave the metal in 7. It was off by a mean 122 K (23% of the absolute temperature; +89 K with its sign) in 11 lowest reported temperatures of growth, most of all on the nitrides, against 79 K for guessing their median. In 11 temperatures of decomposition, many only bounds and none on Cu or Ni, it was off by 264 K (51%; +264 K), or 135 K (26%; +84 K) with graphite, against 66 K. Those figures count as 650 °C the 2 that didn't grow below that, and the 7 that didn't decompose (1 with graphite).", "Against the tabulated enthalpies of 26 whole reactions of 12 precursors (halides, carbonyls and RuO₄), for each molecule of precursor, the mean absolute error was 1.57 eV (47% of the mean size) in rev-vdW-DF2, 1.59 (47%) in r²SCAN+rVV10, 1.94 (57%) in optB88-vdW and 1.76 (52%) in RPBE. Every one was too far uphill in every method, so the methods' spread doesn't show this error. VASP repeated three of them in all but RPBE, and was a further 0.05 to 0.36 eV uphill (2% to 13% of the error). In rev-vdW-DF2, 93 differences between them of over 0.3 eV (5.1 on average) were 15% off, and 95% had the right sign. So rev-vdW-DF2 missed our pass mark (0.5 eV and 15%). For 3 that burn two precursors' ligands, the mean absolute error was 5.53 eV (8.9% of the mean size) in rev-vdW-DF2, 4.46 (7.1%) in r²SCAN+rVV10, 5.67 (9.1%) in optB88-vdW and 4.88 (7.8%) in RPBE. So rev-vdW-DF2 missed our pass mark (the same).", "Against 15 barriers of small molecules on Ru, Rh, Ir and NiAl, derived from measurements (three are those of functionals that match molecular beams, one of them RPBE), the mean absolute error was 0.41 eV (46% of the mean size) in rev-vdW-DF2, 0.50 (55%) in r²SCAN+rVV10, 0.35 (39%) in optB88-vdW and 0.16 (18%) in RPBE. On average rev-vdW-DF2 put the 7 from the gas 0.56 eV (77%) too low, the 5 splittings on the surface 0.29 eV (31%) too low and the 3 recombinations 0.28 eV (22%) too high. In rev-vdW-DF2, 29 differences between them of over 0.2 eV (0.87 on average) were 58% off, and 86% had the right sign. So rev-vdW-DF2 missed our pass mark (0.2 eV and 25%, with differences under 50% off and 85% right in sign). RPBE met it. Trends between faces are barely tested. No measured case had a halogen, a precursor or a large ligand, or was on Mo or a silicide.", "Against 9 binding energies of H, O and small molecules on Ru, Rh and Ir, derived from measurements, the mean absolute error was 0.33 eV (29% of the mean size) in rev-vdW-DF2, 0.49 (43%) in r²SCAN+rVV10, 0.33 (29%) in optB88-vdW and 0.29 (25%) in RPBE. In rev-vdW-DF2, all of them were too strong. RPBE's error is mostly that of NH₃ and two alkanes, which it binds too weakly or not at all. In rev-vdW-DF2, 7 differences between them of over 0.2 eV (0.61 on average) were 25% off, and 100% had the right sign. So rev-vdW-DF2 missed our pass mark (0.2 eV and 25%, with differences under 50% off and 85% right in sign). Trends between faces are barely tested. No measured case had a halogen, a precursor or a large ligand, or was on Mo or a compound."], "this_network": {"fragments": 86, "steps": {"with a saddle": 110, "with no saddle on their lowest proposed path": 2, "with an estimated top": 5, "dropped, since a fragment of theirs falls apart by itself": 1}, "layers": 14}, "how_steps_are_given": "Each functional's list is the reaction energy and the barrier (electronic, in eV), and log10 of the rate constant per second at 200, 300 and 400 °C. All are for the bare face, and count from reactants that lie apart, so crowding changes them. A rate is the constant times each reactant's coverage, and a landing's is for one site at its dose's pressure. The bonds and the prefactor are rev-vdW-DF2's, and the prefactor goes with the electronic barrier at 300 °C. The lists of fastest steps rank only scissions, chosen transfers and desorption, and not additions or most other reverse steps, which may be faster.", "cycle": {"simulation": "rev-vdW-DF2's at 400 °C", "outcome": "no growth of TiSi2, with solid SiC favoured", "route": "A closed route for one unit of film, which doesn't run at any useful rate. It's pieced together from the commonest steps in any of that simulation's cycles, with a preference for taking up a co-reactant and for ordinary by-products.", "net": {"reaction": "TiCpCl3(g) + 7/2 SiH4(g) → TiSi2(s) + CpH(g) + 3/2 SiCl2(g) + 13/2 H2(g)", "electronic energy, and free energy at 200, 300 and 400 °C with each gas at 1 bar, in eV": {"rev-vdW-DF2": [2.48, -0.84, -1.39], "r²SCAN+rVV10": [3.29, 0.49, -0.04, -0.58], "optB88-vdW": [3.01, 0.21, -0.86], "RPBE": [2.71, -0.08, -0.61, -1.15]}, "by_other_methods": {"about": "Enthalpy at 298 K, partly from measurement. The gases and the solid's free atoms are in each method, in Gaussians, with rev-vdW-DF2's vibrations. The atoms condense by their elements' measured enthalpies of sublimation (CRC Handbook, 2000), and a compound forms from its elements in rev-vdW-DF2. It has no spin–orbit coupling, whose lowering of a heavy atom would put deposition further downhill. No rate or simulation uses it. Against the tabulated enthalpies of 12 reductions of gaseous halides and oxides by H₂, the mean absolute error was 0.46 eV (20% of the mean size) in ωB97M-V, 0.55 (23%) in ωB97M(2) and 0.35 (15%) in CCSD(T). So ωB97M-V missed our pass mark (0.5 eV and 15%). On the 26 reactions by which the slabs' methods were checked, the mean absolute error was 0.72 eV (21% of the mean size) in ωB97M-V, 0.85 (25%) in ωB97M(2) and 0.32 (9.4%) in CCSD(T). On the 3 that burn ligands, the mean absolute error was 1.68 eV (2.7% of the mean size) in ωB97M-V, 1.68 (2.7%) in ωB97M(2) and 0.32 (2.1%) in CCSD(T) (on the 1 that gave a value). No scored case had Rh or Ir.", "enthalpy_at_25_°C_eV": {"CCSD(T)": 2.28, "ωB97M-V": 1.73, "ωB97M(2)": 2.38}}}, "doses": [{"dose": "TiCpCl3", "sum": "TiCpCl3(g) + CHCC* + 7/2 Si* → TiSi2(s) + CpH(g) + 3/2 SiCl2(g) + 3 C*", "steps": [{"step": "TiCpCl3(g) → TiCpCl3*", "rev-vdW-DF2": [-0.49, 0.0, 3.7, 3.5, 3.0], "r²SCAN+rVV10": [-0.74, 0.0, 3.7, 3.7, 3.7], "optB88-vdW": [-0.54, 0.0, 3.7, 3.7, 3.4], "RPBE": [0.87, 0.87, -10.3, -8.5, -7.2]}, {"step": "TiCpCl3* → TiCpCl2* + Cl*", "note": "Its top is the highest of several saddles.", "rev-vdW-DF2": [-1.94, 0.15, 10.8, 11.1, 11.2], "r²SCAN+rVV10": [-1.85, 0.2, 10.2, 10.6, 10.8], "optB88-vdW": [-1.88, 0.16, 10.6, 10.9, 11.1], "RPBE": [-1.34, 0.19, 10.3, 10.7, 10.9], "bonds_at_the_saddle": "Ti–Cl 2.43 Å", "log10_prefactor": 12.3}, {"step": "TiCpCl2* → TiCpCl* + Cl*", "rev-vdW-DF2": [-0.1, 1.06, 2.2, 4.1, 5.5], "r²SCAN+rVV10": [-0.15, 1.01, 2.7, 4.6, 5.9], "optB88-vdW": [-0.02, 1.13, 1.4, 3.5, 4.9], "RPBE": [-0.1, 0.61, 7.0, 8.1, 8.9], "bonds_at_the_saddle": "Ti–Cl 3.03 Å", "log10_prefactor": 13.5}, {"step": "TiCpCl* → TiCl* + (Cp)*", "note": "Its top is the highest of several saddles.", "rev-vdW-DF2": [1.04, 1.42, -1.0, 1.6, 3.4], "r²SCAN+rVV10": [1.1, 1.43, -1.1, 1.6, 3.4], "optB88-vdW": [1.06, 1.45, -1.3, 1.4, 3.2], "RPBE": [0.79, 1.04, 3.2, 5.0, 6.3], "bonds_at_the_saddle": "Ti–C 3.35 Å", "log10_prefactor": 14.1}, {"step": "CHCC* → C2* + CH*", "rev-vdW-DF2": [0.15, 1.49, -2.3, 0.4, 2.2], "r²SCAN+rVV10": [0.05, 1.68, -4.3, -1.3, 0.8], "optB88-vdW": [0.21, 1.51, -2.5, 0.2, 2.1], "RPBE": [0.09, 1.6, -3.4, -0.6, 1.4], "bonds_at_the_saddle": "C–C 2.12 Å", "log10_prefactor": 13.5}, {"step": "TiCl* → Ti* + Cl*", "rev-vdW-DF2": [0.67, 1.21, -0.9, 1.4, 2.9], "r²SCAN+rVV10": [0.66, 1.35, -2.4, 0.1, 1.9], "optB88-vdW": [0.74, 1.2, -0.8, 1.4, 3.0], "RPBE": [0.89, 1.53, -4.3, -1.5, 0.5], "bonds_at_the_saddle": "Ti–Cl 2.95 Å", "log10_prefactor": 12.0}, {"step": "Cl* + Si* → SiCl*", "times": "3/2", "rev-vdW-DF2": [0.18, 0.89, 3.2, 4.9, 6.0], "r²SCAN+rVV10": [0.22, 1.03, 1.7, 3.6, 4.9], "optB88-vdW": [0.23, 0.97, 2.3, 4.1, 5.4], "RPBE": [-0.05, 0.72, 5.0, 6.3, 7.2], "bonds_at_the_saddle": "Si–Cl 2.57 Å", "log10_prefactor": 12.7}, {"step": "SiCl* + Cl* → SiCl2*", "times": "3/2", "rev-vdW-DF2": [0.72, 1.12, 0.7, 2.8, 4.3], "r²SCAN+rVV10": [0.73, 1.32, -1.5, 1.0, 2.7], "optB88-vdW": [0.6, 1.06, 1.4, 3.3, 4.7], "RPBE": [0.56, 1.22, -0.4, 1.9, 3.5], "bonds_at_the_saddle": "Si–Cl 2.38 Å", "log10_prefactor": 12.6}, {"step": "SiCl2* → SiCl2(g)", "times": "3/2", "rev-vdW-DF2": [2.13, 2.13, -4.8, -1.1, 1.5], "r²SCAN+rVV10": [2.53, 2.53, -9.1, -4.6, -1.5], "optB88-vdW": [2.08, 2.08, -4.3, -0.7, 1.9], "RPBE": [1.49, 1.49, 2.0, 4.5, 6.3], "log10_prefactor": 17.6}, {"step": "Ti* → Ti(s)", "reaction_energy_eV": {"rev-vdW-DF2": 0.47, "r²SCAN+rVV10": 0.6, "optB88-vdW": 0.43, "RPBE": 0.49}}, {"step": "1/2 Ti(s) + Si* → 1/2 TiSi2(s)", "times": "2", "reaction_energy_eV": {"rev-vdW-DF2": -0.81, "r²SCAN+rVV10": -0.82, "optB88-vdW": -0.71, "RPBE": -0.78}}, {"step": "C2* → 2 C*", "times": "2", "rev-vdW-DF2": [-0.84, 0.88, 4.4, 6.0, 7.1], "r²SCAN+rVV10": [-0.97, 0.98, 3.3, 5.1, 6.4], "optB88-vdW": [-0.97, 0.83, 4.9, 6.4, 7.5], "RPBE": [-0.67, 1.02, 2.9, 4.7, 6.0], "bonds_at_the_saddle": "C–C 1.94 Å", "log10_prefactor": 13.7}, {"step": "CH* + C* → CHC*", "rev-vdW-DF2": [0.67, 1.46, -2.6, 0.1, 2.0], "r²SCAN+rVV10": [0.9, 1.62, -4.4, -1.4, 0.7], "optB88-vdW": [0.71, 1.52, -3.3, -0.5, 1.5], "RPBE": [0.62, 1.4, -2.0, 0.6, 2.4], "bonds_at_the_saddle": "C–C 1.98 Å", "log10_prefactor": 12.9}, {"step": "CHC* → C2* + H*", "rev-vdW-DF2": [0.37, 1.25, 1.1, 3.2, 4.7], "r²SCAN+rVV10": [0.26, 1.29, 0.8, 2.9, 4.5], "optB88-vdW": [0.4, 1.29, 0.8, 2.9, 4.5], "RPBE": [0.35, 1.34, 0.1, 2.4, 4.0], "bonds_at_the_saddle": "C–H 1.50 Å", "log10_prefactor": 14.2}, {"step": "(Cp)* + H* → CpH*", "rev-vdW-DF2": [-0.06, 0.9, 3.8, 5.4, 6.5], "r²SCAN+rVV10": [-0.08, 0.97, 3.0, 4.7, 5.9], "optB88-vdW": [-0.05, 0.95, 3.2, 4.9, 6.1], "RPBE": [-0.11, 0.87, 4.1, 5.6, 6.7], "bonds_at_the_saddle": "C–H 1.41 Å", "log10_prefactor": 13.3}, {"step": "CpH* → CpH(g)", "rev-vdW-DF2": [1.19, 1.19, 6.4, 8.4, 9.8], "r²SCAN+rVV10": [1.39, 1.39, 4.2, 6.7, 8.3], "optB88-vdW": [1.18, 1.18, 6.5, 8.5, 9.9], "RPBE": [0.11, 0.11, 13.0, 13.1, 13.1], "log10_prefactor": 18.9}]}, {"dose": "SiH4", "sum": "7/2 SiH4(g) + 3 C* → CHCC* + 13/2 H2(g) + 7/2 Si*", "steps": [{"step": "SiH4(g) → SiH4*", "times": "7/2", "rev-vdW-DF2": [-0.22, 0.0, 5.0, 4.8, 4.7], "r²SCAN+rVV10": [-0.21, 0.0, 4.9, 4.8, 4.7], "optB88-vdW": [-0.21, 0.0, 4.9, 4.7, 4.6], "RPBE": [-0.7, 0.1, 0.7]}, {"step": "SiH4* → SiH3* + H*", "times": "7/2", "rev-vdW-DF2": [-1.15, 0.08, 12.1, 12.1, 12.1], "r²SCAN+rVV10": [-1.35, 0.06, 12.3, 12.3, 12.3], "optB88-vdW": [-1.08, 0.15, 11.4, 11.5, 11.6], "RPBE": [-1.04, 0.13, 11.5, 11.7, 11.8], "bonds_at_the_saddle": "Si–H 1.80 Å", "log10_prefactor": 12.8}, {"step": "SiH3* → SiH2* + H*", "times": "7/2", "rev-vdW-DF2": [-0.03, 0.55, 7.9, 8.8, 9.4], "r²SCAN+rVV10": [-0.17, 0.63, 7.0, 8.1, 8.9], "optB88-vdW": [0.05, 0.58, 7.6, 8.6, 9.2], "RPBE": [0.04, 0.59, 7.4, 8.4, 9.1], "bonds_at_the_saddle": "Si–H 2.31 Å", "log10_prefactor": 13.6}, {"step": "SiH2* → SiH* + H*", "times": "7/2", "rev-vdW-DF2": [-0.49, 0.2, 11.7, 12.0, 12.3], "r²SCAN+rVV10": [-0.51, 0.33, 10.4, 10.9, 11.3], "optB88-vdW": [-0.42, 0.29, 10.8, 11.3, 11.6], "RPBE": [-0.53, 0.17, 12.0, 12.3, 12.5], "bonds_at_the_saddle": "Si–H 2.15 Å", "log10_prefactor": 13.8}, {"step": "SiH* → Si* + H*", "times": "7/2", "rev-vdW-DF2": [0.02, 0.42, 8.8, 9.5, 10.0], "r²SCAN+rVV10": [-0.03, 0.46, 8.4, 9.2, 9.7], "optB88-vdW": [-0.03, 0.39, 9.2, 9.8, 10.2], "RPBE": [0.08, 0.49, 8.1, 8.9, 9.5], "bonds_at_the_saddle": "Si–H 2.14 Å", "log10_prefactor": 13.2}, {"step": "2 H* → H2*", "times": "13/2", "note": "Its top is the highest of several saddles.", "rev-vdW-DF2": [0.77, 0.95, 3.6, 5.5, 6.8], "r²SCAN+rVV10": [0.99, 1.16, 1.5, 3.7, 5.3], "optB88-vdW": [0.72, 0.92, 4.0, 5.9, 7.1], "RPBE": [0.57, 0.84, 4.9, 6.5, 7.7], "bonds_at_the_saddle": "H–H 0.77 Å", "log10_prefactor": 13.9}, {"step": "H2* → H2(g)", "times": "13/2", "rev-vdW-DF2": [0.05, 0.05, 11.1, 11.0, 11.0], "r²SCAN+rVV10": [0.04, 0.04, 11.2, 11.1, 11.0], "optB88-vdW": [0.06, 0.06, 11.0, 10.9, 10.9], "RPBE": [-0.01, 0.0, 11.7, 11.5, 11.4], "log10_prefactor": 11.5}, {"step": "2 C* → C2*", "times": "2", "rev-vdW-DF2": [0.84, 1.72, -5.1, -1.9, 0.3], "r²SCAN+rVV10": [0.97, 1.95, -7.5, -3.9, -1.4], "optB88-vdW": [0.97, 1.79, -5.8, -2.5, -0.2], "RPBE": [0.67, 1.69, -4.8, -1.6, 0.5], "bonds_at_the_saddle": "C–C 1.94 Å", "log10_prefactor": 13.2}, {"step": "C2* + H* → CHC*", "rev-vdW-DF2": [-0.37, 0.89, 4.1, 5.8, 6.9], "r²SCAN+rVV10": [-0.26, 1.03, 2.7, 4.5, 5.9], "optB88-vdW": [-0.4, 0.88, 4.2, 5.8, 6.9], "RPBE": [-0.35, 0.99, 3.0, 4.9, 6.1], "bonds_at_the_saddle": "C–H 1.50 Å", "log10_prefactor": 13.6}, {"step": "CHC* → CH* + C*", "rev-vdW-DF2": [-0.67, 0.79, 4.9, 6.3, 7.3], "r²SCAN+rVV10": [-0.9, 0.72, 5.7, 7.0, 7.9], "optB88-vdW": [-0.71, 0.8, 4.8, 6.2, 7.2], "RPBE": [-0.62, 0.78, 5.0, 6.4, 7.4], "bonds_at_the_saddle": "C–C 1.98 Å", "log10_prefactor": 13.3}, {"step": "C2* + CH* → CHCC*", "rev-vdW-DF2": [-0.15, 1.34, -1.1, 1.4, 3.2], "r²SCAN+rVV10": [-0.05, 1.63, -4.2, -1.2, 1.0], "optB88-vdW": [-0.21, 1.31, -0.7, 1.7, 3.4], "RPBE": [-0.09, 1.5, -2.8, 0.0, 1.9], "bonds_at_the_saddle": "C–C 2.12 Å", "log10_prefactor": 13.2}]}]}, "competing_reactions": {"fastest_steps_of_each_reactant_and_ligand": {"TiCpCl3*": [{"step": "TiCpCl3* → TiCpCl3(g)", "rev-vdW-DF2": [0.49, 0.49, 12.5, 13.1, 13.1], "r²SCAN+rVV10": [0.74, 0.74, 9.9, 11.1, 11.9], "optB88-vdW": [0.54, 0.54, 12.1, 12.9, 13.1], "RPBE": [-0.87, 0.0, 13.0, 13.1, 13.1], "log10_prefactor": 17.4}, {"step": "TiCpCl3* → TiCpCl2* + Cl*", "values": "as above"}, {"step": "TiCpCl3* + Si* → TiCpCl2* + SiCl*", "rev-vdW-DF2": [-1.77, 7.9, 8.6, 9.0], "r²SCAN+rVV10": [-1.63, 0.56, 5.4, 6.4, 7.2], "optB88-vdW": [-1.66, 0.33, 7.8, 8.5, 8.9], "RPBE": [-1.39, 0.46, 6.5, 7.3, 7.9], "bonds_at_the_saddle": "Ti–Cl 2.45 Å, Cl–Si 2.32 Å", "log10_prefactor": 11.4}], "SiH4*": [{"step": "SiH4* → SiH4(g)", "rev-vdW-DF2": [0.22, 0.22, 13.0, 13.1, 13.1], "r²SCAN+rVV10": [0.21, 0.21, 13.0, 13.1, 13.1], "optB88-vdW": [0.21, 0.21, 13.0, 13.1, 13.1], "RPBE": [0.0, 13.0, 13.1, 13.1], "log10_prefactor": 15.0}, {"step": "SiH4* → SiH3* + H*", "values": "as above"}, {"step": "SiH4* + Cl* → SiH3* + HCl*", "note": "Its top is the highest of several saddles.", "rev-vdW-DF2": [0.51, 0.98, 3.2, 4.9, 6.0], "r²SCAN+rVV10": [0.52, 1.01, 2.9, 4.6, 5.8], "optB88-vdW": [0.55, 1.08, 2.2, 4.0, 5.3], "RPBE": [0.27, 0.91, 4.0, 5.5, 6.5], "bonds_at_the_saddle": "Si–H 2.18 Å, H–Cl 1.64 Å", "log10_prefactor": 13.5}], "(Cp)*": [{"step": "(Cp)* → cyclo[CCHCHCHCH]* + H*", "rev-vdW-DF2": [-0.24, 0.86, 5.6, 7.0, 7.9], "r²SCAN+rVV10": [0.94, 4.7, 6.2, 7.3], "optB88-vdW": [-0.09, 0.89, 5.3, 6.7, 7.7], "RPBE": [0.19, 0.8, 6.3, 7.5, 8.4], "bonds_at_the_saddle": "C–H 1.65 Å", "log10_prefactor": 14.5}, {"step": "(Cp)* → CHCHCHCHCH*", "rev-vdW-DF2": [-0.21, 0.87, 4.2, 5.6, 6.6], "r²SCAN+rVV10": [-0.2, 0.88, 4.1, 5.5, 6.5], "optB88-vdW": [-0.12, 0.97, 3.1, 4.7, 5.9], "RPBE": [0.16, 1.16, 1.1, 3.1, 4.4], "bonds_at_the_saddle": "C–C 2.21 Å", "log10_prefactor": 13.3}]}, "the_precursor_alone": {"about": "One dose and purge of the precursor on the clean face at 400 °C, in rev-vdW-DF2's simulation.", "gases_given_off_less_taken_up_per_nm2": {"H2(g)": 2.0, "TiCpCl3(g)": -0.86, "TiCl4(g)": 0.62, "TiCl3(g)": 0.034}, "left_on_each_nm2": {"Si*": 3.8, "C*": 3.5, "CHCC*": 0.19, "C2*": 0.088}, "one_of_its_routes": "1/4 TiSi2(s) + TiCpCl3(g) → 1/2 TiSi(s) + 3/4 TiCl4(g) + CHCC* + 2 H2(g) + 2 C*", "steps": [{"step": "TiCpCl3(g) → TiCpCl3*", "values": "as above"}, {"step": "TiCpCl3* → TiCpCl2* + Cl*", "values": "as above"}, {"step": "TiCpCl2* → TiCpCl* + Cl*", "values": "as above"}, {"step": "TiCpCl* → TiCl* + (Cp)*", "values": "as above"}, {"step": "(Cp)* → cyclo[CCHCHCHCH]* + H*", "values": "as above"}, {"step": "cyclo[CCHCHCHCH]* → cyclo[CCCHCHCH]* + H*", "rev-vdW-DF2": [-0.4, 0.26, 11.3, 11.6, 11.8], "r²SCAN+rVV10": [-0.45, 0.28, 11.0, 11.4, 11.7], "optB88-vdW": [-0.4, 0.26, 11.3, 11.6, 11.9], "RPBE": [-0.39, 0.07, 13.0, 13.1, 13.1], "bonds_at_the_saddle": "C–H 1.54 Å", "log10_prefactor": 13.9}, {"step": "cyclo[CCCHCHCH]* → CCHCHCHC*", "rev-vdW-DF2": [0.38, 1.5, -1.7, 1.1, 3.0], "r²SCAN+rVV10": [1.6, -2.7, 0.2, 2.3], "optB88-vdW": [0.31, 1.4, -0.6, 2.0, 3.8], "RPBE": [0.23, 1.25, 1.0, 3.3, 4.9], "bonds_at_the_saddle": "C–C 1.97 Å", "log10_prefactor": 14.3}, {"step": "CCHCHCHC* → CHCHCHC* + C*", "rev-vdW-DF2": [-0.29, 1.02, 2.1, 4.0, 5.4], "r²SCAN+rVV10": [-0.24, 1.11, 1.2, 3.2, 4.7], "optB88-vdW": [-0.28, 0.94, 3.0, 4.7, 6.0], "RPBE": [0.06, 1.01, 2.2, 4.1, 5.4], "bonds_at_the_saddle": "C–C 2.16 Å", "log10_prefactor": 13.0}, {"step": "CHCHCHC* → CCHCHC* + H*", "rev-vdW-DF2": [0.05, 0.71, 7.0, 8.0, 8.8], "r²SCAN+rVV10": [-0.16, 0.75, 6.5, 7.7, 8.5], "optB88-vdW": [0.01, 0.76, 6.4, 7.5, 8.4], "RPBE": [-0.06, 0.76, 6.4, 7.6, 8.4], "bonds_at_the_saddle": "C–H 1.63 Å", "log10_prefactor": 14.3}, {"step": "CCHCHC* → CHCHC* + C*", "rev-vdW-DF2": [-0.46, 1.37, -1.1, 1.4, 3.2], "r²SCAN+rVV10": [-0.46, 1.48, -2.2, 0.5, 2.4], "optB88-vdW": [-0.51, 1.33, -0.6, 1.8, 3.5], "RPBE": [-0.29, 1.39, -1.3, 1.2, 3.0], "bonds_at_the_saddle": "C–C 2.14 Å", "log10_prefactor": 13.5}, {"step": "CHCHC* → CHCC* + H*", "rev-vdW-DF2": [0.44, 1.53, -1.4, 1.2, 3.0], "r²SCAN+rVV10": [0.39, 1.6, -2.2, 0.5, 2.4], "optB88-vdW": [0.44, 1.59, -2.0, 0.7, 2.6], "RPBE": [0.52, 1.63, -2.5, 0.3, 2.2], "bonds_at_the_saddle": "C–H 1.34 Å", "log10_prefactor": 14.6}, {"step": "TiCl* → Ti* + Cl*", "times": "1/4", "values": "as above"}, {"step": "TiCl* + Cl* → TiCl2*", "times": "3/4", "rev-vdW-DF2": [0.61, 6.3, 7.5, 8.2], "r²SCAN+rVV10": [0.4, 0.54, 7.1, 8.1, 8.8], "optB88-vdW": [0.3, 0.57, 6.8, 7.8, 8.6], "RPBE": [0.35, 0.37, 8.9, 9.6, 10.1], "bonds_at_the_saddle": "Ti–Cl 3.16 Å", "log10_prefactor": 12.8}, {"step": "TiCl2* + Cl* → TiCl3*", "times": "3/4", "rev-vdW-DF2": [0.18, 0.63, 5.9, 7.1, 7.9], "r²SCAN+rVV10": [0.18, 0.71, 5.0, 6.3, 7.3], "optB88-vdW": [0.02, 0.45, 7.8, 8.6, 9.2], "RPBE": [0.4, 0.49, 7.4, 8.3, 9.0], "bonds_at_the_saddle": "Ti–Cl 3.35 Å", "log10_prefactor": 12.6}, {"step": "TiCl3* + Cl* → TiCl4*", "times": "3/4", "rev-vdW-DF2": [1.39, 1.39, -0.5, 2.0, 3.7], "r²SCAN+rVV10": [1.55, 1.55, -1.8, 0.9, 2.8], "optB88-vdW": [1.29, 1.31, -0.1, 2.3, 4.0], "RPBE": [0.34, 0.88, 4.5, 6.1, 7.2], "bonds_at_the_saddle": "Ti–Cl 2.37 Å", "log10_prefactor": 14.3}, {"step": "TiCl4* → TiCl4(g)", "times": "3/4", "rev-vdW-DF2": [0.44, 0.44, 11.6, 12.2, 12.6], "r²SCAN+rVV10": [0.45, 0.45, 11.5, 12.1, 12.5], "optB88-vdW": [0.56, 0.56, 10.3, 11.2, 11.7], "RPBE": [-0.24, 0.0, 13.0, 13.1, 13.1], "log10_prefactor": 16.1}, {"step": "2 H* → H2*", "times": "2", "values": "as above"}, {"step": "H2* → H2(g)", "times": "2", "values": "as above"}, {"step": "Ti* → Ti(s)", "times": "1/4", "values": "as above"}, {"step": "TiSi2(s) → TiSi(s) + Si*", "times": "1/2", "reaction_energy_eV": {"rev-vdW-DF2": 0.1, "r²SCAN+rVV10": 0.0, "optB88-vdW": -0.03, "RPBE": 0.07}}, {"step": "1/2 Ti(s) + Si* → 1/2 TiSi2(s)", "times": "1/2", "values": "as above"}]}, "by_thermodynamics": {"about": "Each reactant's most favourable overall reaction by itself or with the film, whatever its rate, among the calculated solids and this network's gases, by rev-vdW-DF2's free energy at 300 °C.", "TiCpCl3": {"reaction": "19/12 TiSi2(s) + TiCpCl3(g) → 19/6 SiC(s) + 11/6 TiC(s) + 3/4 TiCl4(g) + 5/2 H2(g)", "electronic energy, and free energy at 200, 300 and 400 °C with each gas at 1 bar, in eV": {"rev-vdW-DF2": [-2.31, -3.86, -4.05, -4.25], "r²SCAN+rVV10": [-2.66, -4.21, -4.41, -4.6], "optB88-vdW": [-2.83, -4.38, -4.57, -4.77], "RPBE": [-0.76, -2.31, -2.51, -2.7]}, "agreement": "The functionals agree on the sign at 300 °C, where they differ by up to 2.06 eV, or 53% of its mean size."}, "SiH4": {"reaction": "SiH4(g) → Si(s) + 2 H2(g)", "electronic energy, and free energy at 200, 300 and 400 °C with each gas at 1 bar, in eV": {"rev-vdW-DF2": [-0.24, -0.74, -0.84, -0.94], "r²SCAN+rVV10": [-0.18, -0.69, -0.78, -0.88], "optB88-vdW": [-0.2, -0.7, -0.8, -0.9], "RPBE": [0.0, -0.51, -0.6, -0.7]}, "agreement": "The functionals agree on the sign at 300 °C, where they differ by up to 0.24 eV, or 32% of its mean size."}}, "decomposition_in_the_gas": {"method": "Single points in Gaussian bases in our DFT code, on PBE0-D3(BJ) structures, for the single steps that a search with the learned potential OrbMol-v2 found likeliest. Saddles have transition-state theory's rates, and bonds that break without one a ceiling, from rejoining at every collision. The rates are for 10 Pa of the vapour in 100 Pa of N2, and are forward ones alone, so less is lost where the products rejoin. Surfaces, chains and routes of several steps aren't counted, and can be far faster. Against 5 measured rates of silanes' and aluminium alkyls' eliminations at high pressure, the rates were off by a mean factor of 18.1 in ωB97M-V, 19.8 in PBE0-D3(BJ) and 86.0 in r²SCAN-D4. As free-energy barriers, in ωB97M-V, 8 differences between them of over 0.2 eV (0.68 on average) were 29% off, and 100% had the right sign. So ωB97M-V missed our pass mark (tenfold, with differences under 50% off and 85% right in sign). No transition metal's rate was checked, nor the slowing at low pressure. These rates aren't in the simulation.", "TiCpCl3": {"fastest_at_400_°C": "TiCpCl3 → TiCl3 + Cp", "doubts": ["Some of these results are doubtful; see the notes after them."], "log10 of a ceiling on the calculated channels' forward rate per second at 200, 300 and 400 °C": {"ωB97M-V": [-12.3, -6.8, -3.0], "PBE0-D3(BJ)": [-13.6, -7.9, -3.9], "r²SCAN-D4": [-15.0, -9.1, -4.9], "ωB97M(2)": [-17.0, -10.7, -6.3], "CCSD(T)": [-16.8, -10.5, -6.1]}, "notes_on_the_results": {"doubts": ["ωB97M-V's energy of TiCpCl3 → TiCl3 + Cp is 40 kJ/mol below CCSD(T)'s 346 (both electronic), so the main value is unsure."]}}, "SiH4": {"fastest_at_400_°C": "SiH4 → SiH2 + H2", "doubts": ["This molecule is one of the check's. At 837 °C and high pressure, ωB97M-V's rate for single molecules is 7.4 times too slow."], "log10 of the calculated channels' forward rate per second at 200, 300 and 400 °C": {"ωB97M-V": [-13.9, -9.4, -6.3], "PBE0-D3(BJ)": [-14.8, -10.2, -6.9], "r²SCAN-D4": [-15.2, -10.5, -7.2], "ωB97M(2)": [-14.9, -10.2, -7.0], "CCSD(T)": [-14.4, -9.8, -6.7]}}}}, "simulated_growth": {"about": "Simulated every 25 °C. Growth is the metal's atoms a nm² in the last cycle, and counts from 0.15. It's unlimited, as in chemical vapour deposition, if it's over 30 or if a dose of the precursor by itself still deposits over a quarter as much after 200 to 1,900 s of it, on the shared steps, which lack any traps or routes that this cycle's add. That deposit may then still be changing, by tenfold or more. What one reactant deposits otherwise is named at about that share, and etching is a net loss of the metal. Such rates assume an endless supply of gas. Self-limited growth needn't be saturated, since the cycle may clear the residues that stop a reactant by itself. A window is where growth is self-limited, the metal's share of the deposit is within 9 at.% of the film's, the precursor doesn't go on depositing with its residues, and no foreign solid is named. One is named only if it's favoured at the end of every dose (in unlimited growth, of the precursor's), among the elements and the incomplete set of compounds, nearly all binary, that were calculated. The face also has to hold over one atom a nm² of each of its foreign elements, even if only in whole ligands, so a solid may be favoured within a window too. Of several, the one that gains most for each of its atoms is named, though another may be more stable. All four functionals put every checked deposition from a halide, a carbonyl or RuO4 too far uphill, by about half of its enthalpy's mean size, so a lack of growth, or etching, may be false even where they agree.", "doubt": "The precursor's carbon has no sink in the model's main runs, so any that stays shuts the face, and limits the growth by assumption. A lack of deposition by the precursor alone, or a window's upper end, is therefore no sign that it's stable. In the other limit, if its carbon can also become graphite with no barrier, which may be too easy, the precursor alone first goes on depositing at 475 °C in rev-vdW-DF2. Only bare C atoms and chains become graphite, so any other fragments can jam the face, and delay that by over 100 K.", "rev-vdW-DF2": {"outcomes": {"50 to 650 °C": "no growth of TiSi2, with solid SiC favoured"}, "°C": [100, 150, 200, 250, 300, 350, 400], "Ti in a cycle": [0, 0, 0, 0, 0, 0, 0], "Si in a cycle": [0, 0, 0, 0, 0, 0, 0], "Ti from the precursor alone, with no sink for its carbon": [0, 0, -0.0054, 0.022, 0, 0, 0], "Ti from the precursor alone, if its residues can form solids, and its carbon graphite, with no barrier": [0, 0, -0.0058, 0.018, 0.06, 0.091, 0.098], "C left in broken ligands by its first dose": [0, 0, 0, 0.028, 0.6, 4.9, 4.3], "at_400_°C_where_the_cycles_give_no_growth": {"left_on_each_nm2": {"Si*": 15, "CHCC*": 2.5, "C*": 1.7, "C2*": 0.38}, "most_limiting_step": "The face is still slowly filling with C, of which the doses remove less than they bring."}}, "r²SCAN+rVV10": {"outcomes": {"50 °C": "no growth of TiSi2", "75 to 650 °C": "no growth of TiSi2, with solid SiC favoured"}, "°C": [100, 150, 200, 250, 300, 350, 400], "Ti in a cycle": [0, 0, 0, 0, 0, 0, 0], "Si in a cycle": [0, 0, 0, 0, 0, 0, 0], "Ti from the precursor alone, with no sink for its carbon": [0, 0, 0, 0, 0.0087, 0, 0], "Ti from the precursor alone, if its residues can form solids, and its carbon graphite, with no barrier": [0, 0, 0, -0.0056, 0.013, 0.18, 0.3], "C left in broken ligands by its first dose": [0, 0, 0, 0.049, 0.43, 5.3, 6.0], "at_400_°C_where_the_cycles_give_no_growth": {"left_on_each_nm2": {"Si*": 15, "CHCC*": 2.2, "C*": 1.9, "C2*": 0.35}, "most_limiting_step": "The face is still slowly filling with C, of which the doses remove less than they bring."}}, "optB88-vdW": {"outcomes": {"50 to 650 °C": "no growth of TiSi2, with solid SiC favoured"}, "°C": [100, 150, 200, 250, 300, 350, 400], "Ti in a cycle": [0, 0, 0, 0, 0, 0, 0], "Si in a cycle": [0, 0, 0, 0, 0, 0, 0], "Ti from the precursor alone, with no sink for its carbon": [0, 0, 0, 0.022, 0, 0, 0], "Ti from the precursor alone, if its residues can form solids, and its carbon graphite, with no barrier": [0, 0, 0, 0.015, 0.18, 0.31, 0.3], "C left in broken ligands by its first dose": [0, 0, 0, 0.067, 2.2, 5.4, 4.5], "at_400_°C_where_the_cycles_give_no_growth": {"left_on_each_nm2": {"Si*": 15, "C*": 2.5, "CHCC*": 1.5, "C2*": 0.26}, "most_limiting_step": "The face is still slowly filling with C, of which the doses remove less than they bring."}}, "RPBE": {"outcomes": {"50 to 650 °C": "no growth of TiSi2"}, "°C": [100, 150, 200, 250, 300, 350, 400], "Ti in a cycle": [0, 0, 0, 0, 0, 0, 0], "Si in a cycle": [0, 0, 0, 0, 0.017, 0, 0], "Ti from the precursor alone, with no sink for its carbon": [0, 0, 0, 0, 0, 0, 0], "Ti from the precursor alone, if its residues can form solids, and its carbon graphite, with no barrier": [0, 0, 0, 0, 0, 0, 0], "still_changing_in_the_last_cycle": "325 °C", "C left in broken ligands by its first dose": [0, 0, 0, 0, 0, 0, 0], "at_400_°C_where_the_cycles_give_no_growth": {"left_on_each_nm2": {"Si*": 9.9}, "most_limiting_step": "None was confirmed. Making Ti(Cp)* → Ti(cyclo[CCHCHCHCH])* + H* ten times faster both ways raises the growth a few cycles later from 1.2e-08 to 2.8e-08, the most of 23 tried that pile up no residue, but that gain fades. Over the last 20 of 200 more cycles the mean growth is 1.2e-08 with that haste, and 1.2e-08 without. No other step was followed so long."}}, "rev-vdW-DF2, if every adsorbate crowds every other": {"50 °C": "no growth of TiSi2", "75 to 100 °C": "no growth of TiSi2, with solid SiC favoured", "125 to 650 °C": "no growth of TiSi2"}, "rev-vdW-DF2, if a metal atom can join or leave the film with one halogen, as at a kink": {"50 to 650 °C": "no growth of TiSi2, with solid SiC favoured"}}, "one_simulated_cycle": {"about": "Cycle 100 of rev-vdW-DF2's simulation at 400 °C, on each nm². Only the largest amounts are given.", "doses": [{"dose": "TiCpCl3", "gases_given_off_less_taken_up": {"H2(g)": 0.0052}, "left_after_its_purge": {"Si*": 15, "CHCC*": 2.5, "C*": 1.7, "C2*": 0.38}, "change_in_solids": {}}, {"dose": "SiH4", "gases_given_off_less_taken_up": {"H2(g)": 0.011}, "left_after_its_purge": {"Si*": 15, "CHCC*": 2.5, "C*": 1.7, "C2*": 0.38}, "change_in_solids": {}}], "atoms_still_piling_up_in_each_cycle": {"C": 0.024, "H": 0.0097}}, "simulated_window_up_to_400_°C": {"rev-vdW-DF2": "none", "r²SCAN+rVV10": "none", "optB88-vdW": "none", "RPBE": "none", "agreement": "No functional has one.", "rev-vdW-DF2, if every adsorbate crowds every other": "none", "rev-vdW-DF2, if a metal atom can join or leave the film with one halogen, as at a kink": "none"}}